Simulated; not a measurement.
{"formula": "Rb3Tl2PaSe6", "space_group": "C2/m", "property": "electric field gradients and quadrupole couplings", "method": {"name": "r²SCAN+rVV10", "program": "dft", "known_error": "In our tests on 74 crystals, 83 quadrupole couplings of various elements lay typically 10% from the measured ones, and within 25% four times in five, though small ones can be far off."}, "notes": ["The gradients are for atoms at rest. Vzz is the tensor's principal value of largest size. A coupling is the size of eQVzz/h, for the isotope's tabulated quadrupole moment Q (Stone, IAEA, INDC(NDS)-0833, 2021). A site's number counts its element's sites in the structure's order.", "Spin–orbit coupling is left out, which can move the gradients at and beside Tl and Pa. In our tests it moved some heavy elements' by next to nothing, and Bi's in Bi₂Se₃ by over half.", "We haven't compared a gradient at Tl with measurement, so the known error doesn't cover it.", "The remaining notes are on the crystal's structure and ground state.", "Few compounds of Pa have been made, so a missing competing phase is likelier than usual."], "caution": "Some of these results are doubtful; see the notes after them.", "values": {"sites": {"Rb1": {"Vzz_1e21_V_per_m2": -5.72, "asymmetry": 0.09, "Vzz_axis": "at 38° to its shortest bond (to Se)", "isotope": "87Rb", "quadrupole_coupling_size_MHz": 18.5, "highest_NQR_line_MHz": 9.24}, "Rb2": {"Vzz_1e21_V_per_m2": -4.91, "asymmetry": 0.18, "Vzz_axis": "at 38° to its shortest bond (to Se)", "isotope": "87Rb", "quadrupole_coupling_size_MHz": 15.8, "highest_NQR_line_MHz": 7.96}, "Tl": {"Vzz_1e21_V_per_m2": -2.91, "asymmetry": 0.12}, "Pa": {"Vzz_1e21_V_per_m2": null}, "Se1": {"Vzz_1e21_V_per_m2": -10.2, "asymmetry": 0.07}, "Se2": {"Vzz_1e21_V_per_m2": -9.92, "asymmetry": 0.37}}}, "structure": {"cell": {"a": 7.484, "b": 12.968, "c": 8.218, "beta": 107.34}, "sites": [["Rb", "2a", 0, 0, 0], ["Rb", "4g", 0, 0.3216, 0], ["Tl", "4h", 0, 0.1638, 0.5], ["Pa", "2d", 0, 0.5, 0.5], ["Se", "4i", 0.2649, 0, 0.708], ["Se", "8j", 0.2208, 0.3462, 0.7005]], "relaxed_in": "r²SCAN+rVV10", "starting_structure": "a calculated one from the Alexandria database"}, "ground_state": {"method": "r²SCAN+rVV10", "program": "dft", "energy_above_hull_meV_per_atom": 51, "magnetic_order": "none"}, "notes_on_the_results": {"notes": ["In 10²¹ V/m², Vzz comes out as −1.99 (asymmetry 0.57) at Pa. That isn't given as a value, since the f shell may be partly filled, and this calculation can't be relied on for which of its orbitals are filled.", "At Tl, Se1 and Se2, a coarser mesh of k-points may change the gradient by up to a quarter, or by 0.04 × 10²¹ V/m² where it is small."]}, "run_times": {"this_property": ["r²SCAN+rVV10 single point with electric field gradients, 2 runs (12 atoms): 35 s (240 k-points) and 60 s (567 k-points) on 16 vCPUs (Intel Xeon)."]}}